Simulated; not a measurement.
{"formula": "KAgCo2Cl6", "space_group": "C2/c", "property": "magnetic ordering temperature, exchange couplings and magnons", "method": {"name": "r²SCAN+U+rVV10 (U = 2.3 eV on Co) fit to collinear orders' energies, with a classical Monte Carlo", "program": "The DFT code and UppASD 6.0.2", "known_error": "On oxides and fluorides with a U it was mostly too low, and came within a quarter of the measured ordering temperature for 7 of 9 in our first test but only 1 of 11 in a second, where it gave 0.1 to 2 times the measured one, and it was far too high for a ferromagnetic iodide."}, "notes": ["The couplings are from the energies of collinear orders, with the relaxed crystal held. 22 runs were made, in cells of up to 40 atoms. The k-meshes have 12 to 24 points.", "The magnons are from linear spin-wave theory without anisotropy.", "The Curie–Weiss temperature is much rougher than an ordering temperature, and can have the wrong sign where couplings compete.", "A coupling's neighbours are the number of such pairs that an atom of its first site has, on average.", "With the same couplings, quantum spins S would have mean-field and Curie–Weiss temperatures (S + 1)/S times as large as these classical ones.", "With a U the couplings and magnons may still be too strong. Classical spins order too low, which can hide that in the temperature.", "The remaining notes are on the crystal's structure and ground state.", "In our tests on five chlorides and bromides, the gap in r²SCAN with a U was up to 1.5 eV too narrow.", "r²SCAN+U+rVV10 can choose the wrong magnetic order, or give one to a crystal that really has none."], "caution": "Some of these results are doubtful; see the notes after them.", "structure": {"cell": {"a": 13.126, "b": 11.291, "c": 6.993, "beta": 106.27}, "sites": [["K", "4e", 0, 0.1866, 0.25], ["Ag", "4e", 0, 0.603, 0.25], ["Co", "8f", 0.2138, 0.0933, 0.7552], ["Cl", "8f", 0.1089, 0.4109, 0.1384], ["Cl", "8f", 0.1341, 0.0389, 0.0009], ["Cl", "8f", 0.1541, 0.2749, 0.6523]], "relaxed_in": "r²SCAN+U+rVV10 (U = 2.3 eV on Co)", "starting_structure": "a calculated one from the Alexandria database"}, "values": {"neel_temperature_K": 15, "mean_field_temperature_K": 48, "curie_weiss_temperature_K": -52, "model_keeps_the_order": true, "magnon_bandwidth_meV": 8.5, "fastest_magnon_speed_km_per_s": 4.4, "slowest_magnon_speed_km_per_s": 0.87, "mean_spins_with_what_they_induce_μB": {"Co": 3.0}, "chief_couplings": [{"pair": "Co–Co", "distance_Å": 4.08, "neighbours": 2, "spins": "opposed", "J_meV": -5.97}, {"pair": "Co–Co", "distance_Å": 4.83, "neighbours": 1, "spins": "opposed", "J_meV": -0.07}, {"pair": "Co–Co", "distance_Å": 5.3, "neighbours": 1, "spins": "opposed", "J_meV": -0.19}, {"pair": "Co–Co", "distance_Å": 5.59, "neighbours": 1, "spins": "parallel", "J_meV": -0.1}, {"pair": "Co–Co", "distance_Å": 5.73, "neighbours": 2, "spins": "parallel", "J_meV": -0.04}, {"pair": "Co–Co", "distance_Å": 6.12, "neighbours": 1, "spins": "opposed", "J_meV": 0.03}, {"pair": "Co–Co", "distance_Å": 6.99, "neighbours": 2, "spins": "parallel", "J_meV": -0.06}, {"pair": "Co–Co", "distance_Å": 7.41, "neighbours": 2, "spins": "opposed", "J_meV": -0.26}, {"pair": "Co–Co", "distance_Å": 7.53, "neighbours": 1, "spins": "parallel", "J_meV": -0.14}, {"pair": "Co–Co", "distance_Å": 7.63, "neighbours": 1, "spins": "opposed", "J_meV": -0.28}, {"pair": "Co–Co", "distance_Å": 7.65, "neighbours": 1, "spins": "opposed", "J_meV": -0.04}, {"pair": "Co–Co", "distance_Å": 7.7, "neighbours": 1, "spins": "parallel", "J_meV": -0.04}]}, "ground_state": {"method": "r²SCAN+U+rVV10", "program": "dft", "energy_above_hull_meV_per_atom": 42, "magnetic_order": "antiferromagnetic"}, "notes_on_the_results": {"notes": ["They are fitted to E = −Σ J e·e over pairs of unit vectors, so a positive J favours parallel spins. There are 12 couplings, out to 7.7 Å, which take in those of longer bonds. The fit misses the energies by 0.02 meV per spin, where those energies span 13 meV per spin.", "All of one atom's couplings add up to: Co +12.5 meV. In such a sum each counts as positive where it favours this order. In the model, parallel spins lie 13 meV per spin above this order, with the structure held.", "In the model this order is stable against every small turn, so no spiral, canting or other order lies lower.", "In one direction its order has next to no stiffness, since its layers or chains are hardly coupled or since couplings cancel, and a lone layer or chain of such spins never quite orders. So the Monte Carlo's figure is only an estimate: the temperature at which the order spreads across the finite sample that was simulated, or across one of its layers. Whether and where the real crystal orders would depend on its anisotropy and on quantum fluctuations, which are left out."]}, "run_times": {"this_property": ["r²SCAN+U+rVV10 single point, 22 runs (spin-polarised): from 14 s (20 atoms, 24 k-points) to 53 s (40 atoms, 12 k-points) on 16 vCPUs, summing to 12 min.", "UppASD, classical Heisenberg Monte Carlo temperature scan with the model's ground state and spin waves (4 spins and 32 couplings per cell, supercells of some thousands of spins): 17 s on 16 vCPUs (Intel Xeon).", "Together these used 3.3 vCPU-hours."]}}